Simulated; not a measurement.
{"material": "amorphous Ta₀.₉Ca₀.₁O₂.₃₅ on GaN", "family": "amorphous insulators on GaN and silicon carbide", "design": {"channel": "GaN", "host": "Ta", "guest": "Ca", "share": 0.1, "nitrogen": 0}, "what": "one periodic stack of amorphous Ta₀.₉Ca₀.₁O₂.₃₅ and GaN(0001), with two interfaces", "formula": "Ca3Ga120Ta28H18N120O82", "method": "Quenched from the melt with the learned potential PET-MAD, and partly relaxed in r²SCAN with the channel's inner planes held. The barriers use this stack's line-up, HSE06 edges for the channel, and dielectric-dependent PBE0 edges for the vibrating glass. The channel is two mirrored halves, whose backs are capped with hydrogen and face each other across a gap.", "check_against_measurements": {"summary": "Barriers for holes were compared with 18 photoemission values from three groups, mostly of simple oxides on GaN. A change of insulator within one group's values was 0.63 eV off, against 1.03 eV for predicting no change, but among the metal oxides alone it was hardly better than predicting no change. Barriers for electrons failed the same check (1.6 eV off, no better than no change), and oxynitrides, the interface's own dipole and the other properties are unchecked.", "properties": {"barrier for holes": {"bar": "missed, with an error in a change of 0.63 eV, where 0.5 was allowed and predicting no change gives 1.03", "least_change_taken_as_resolved": "0.65 eV"}}, "failed": {"barrier for electrons": "an error in a change of 1.63 eV, against a bar of 0.50 and 1.60 for predicting no change"}}, "known_limit": "Against 12 measured cases on GaN and SiC, ten of this method's conduction edges were within about 0.8 eV, as often high as low. MgO's was about 3 eV too low, and that of an oxide of Al and Ti 1.5 eV too high. So a change in the barrier for electrons between insulators was no better than predicting none.", "caveats": ["By our own rule, a cell is partly crystallised if its cations' strongest Bragg peak is over half a perfect crystal's. Glassy ones have 0.15 to 0.4 of it, and some lie between.", "The hybrid's gaps of these glasses can miss those of real films by about 2 eV either way. Silica's is 9.9 eV against a measured 8.9 (Afanas'ev and Stesmans, 2000), and MgO's barriers on GaN are 2.3 eV for holes and 0.1 for electrons, against a measured 1.2 and 2.8 (Supardan and colleagues, 2019)."], "against_photoemission": "This very pair wasn't compared. In the check's Ta₂O₅ on GaN, the insulator's conduction edge over the channel's valence edge is 0.78 eV above one group's measured value, and the barrier for holes is 0.44 eV above one group's measured value. This design may miss by another amount.", "quench_ps": 13.8, "partly_crystallised": false, "strongest_bragg_peak_of_the_cations": 0.268, "barriers_ev": {"electrons": 1.58, "holes": 0.993}, "r2scan_gap_at_one_k_point_ev": 2.123, "largest_force_left_ev_angstrom": 0.65, "structure_from_learned_potential": {"lattice_angstrom": [[9.567, 5.524, 0.0], [-9.567, 5.524, 0.0], [0.0, 0.0, 46.724]], "sites_fractional": [["Ga", 0.9974, 0.4988, 0.6015], ["Ga", 0.1666, 0.8333, 0.6002], ["Ga", 0.9994, 0.9992, 0.6002], ["Ga", 0.1634, 0.3334, 0.6013], ["Ga", 0.3327, 0.668, 0.6015], ["Ga", 0.3296, 0.1672, 0.5999], ["Ga", 0.4976, 0.4981, 0.6015], ["Ga", 0.6671, 0.8388, 0.6012], ["Ga", 0.4957, 0.9988, 0.5992], ["Ga", 0.6692, 0.334, 0.6009], ["Ga", 0.8317, 0.6679, 0.5987], ["Ga", 0.8313, 0.1646, 0.6022], ["N", 0.1649, 0.6657, 0.5874], ["N", 0.3292, 0.0014, 0.5863], ["N", 0.1632, 0.1681, 0.5866], ["N", 0.3319, 0.5004, 0.5875], ["N", 0.4981, 0.8323, 0.5866], ["N", 0.5015, 0.3335, 0.5875], ["N", 0.662, 0.6675, 0.5877], ["N", 0.8339, 0.0015, 0.5869], ["N", 0.6651, 0.1645, 0.5872], ["N", 0.8336, 0.5011, 0.5865], ["N", 0.0013, 0.8338, 0.5858], ["N", 0.9965, 0.3312, 0.5874], ["Ga", 0.1664, 0.6663, 0.5454], ["Ga", 0.3324, 0.0002, 0.5447], ["Ga", 0.1659, 0.167, 0.545], ["Ga", 0.3331, 0.5001, 0.5455], ["Ga", 0.4996, 0.8326, 0.545], ["Ga", 0.5007, 0.3336, 0.5454], ["Ga", 0.6655, 0.6668, 0.5454], ["Ga", 0.8335, 0.0005, 0.5452], ["Ga", 0.667, 0.1664, 0.5453], ["Ga", 0.8338, 0.5, 0.545], ["Ga", 0.0007, 0.8337, 0.5446], ["Ga", 0.9995, 0.3327, 0.5455], ["N", 0.0, 0.5, 0.5312], ["N", 0.1667, 0.8333, 0.5312], ["N", 0.0, 0.0, 0.5312], ["N", 0.1667, 0.3333, 0.5312], ["N", 0.3333, 0.6667, 0.5312], ["N", 0.3333, 0.1667, 0.5312], ["N", 0.5, 0.5, 0.5312], ["N", 0.6667, 0.8333, 0.5312], ["N", 0.5, 0.0, 0.5312], ["N", 0.6667, 0.3333, 0.5312], ["N", 0.8333, 0.6667, 0.5312], ["N", 0.8333, 0.1667, 0.5312], ["Ga", 0.0, 0.5, 0.4893], ["Ga", 0.1667, 0.8333, 0.4893], ["Ga", 0.0, 0.0, 0.4893], ["Ga", 0.1667, 0.3333, 0.4893], ["Ga", 0.3333, 0.6667, 0.4893], ["Ga", 0.3333, 0.1667, 0.4893], ["Ga", 0.5, 0.5, 0.4893], ["Ga", 0.6667, 0.8333, 0.4893], ["Ga", 0.5, 0.0, 0.4893], ["Ga", 0.6667, 0.3333, 0.4893], ["Ga", 0.8333, 0.6667, 0.4893], ["Ga", 0.8333, 0.1667, 0.4893], ["N", 0.1667, 0.6667, 0.4756], ["N", 0.3333, 1.0, 0.4756], ["N", 0.1667, 0.1667, 0.4756], ["N", 0.3333, 0.5, 0.4756], ["N", 0.5, 0.8333, 0.4756], ["N", 0.5, 0.3333, 0.4756], ["N", 0.6667, 0.6667, 0.4756], ["N", 0.8333, 1.0, 0.4756], ["N", 0.6667, 0.1667, 0.4756], ["N", 0.8333, 0.5, 0.4756], ["N", 0.0, 0.8333, 0.4756], ["N", 1.0, 0.3333, 0.4756], ["Ga", 0.1667, 0.6667, 0.4337], ["Ga", 0.3333, 1.0, 0.4337], ["Ga", 0.1667, 0.1667, 0.4337], ["Ga", 0.3333, 0.5, 0.4337], ["Ga", 0.5, 0.8333, 0.4337], ["Ga", 0.5, 0.3333, 0.4337], ["Ga", 0.6667, 0.6667, 0.4337], ["Ga", 0.8333, 1.0, 0.4337], ["Ga", 0.6667, 0.1667, 0.4337], ["Ga", 0.8333, 0.5, 0.4337], ["Ga", 0.0, 0.8333, 0.4337], ["Ga", 1.0, 0.3333, 0.4337], ["N", 0.0, 0.5, 0.42], ["N", 0.1667, 0.8333, 0.42], ["N", 0.0, 0.0, 0.42], ["N", 0.1667, 0.3333, 0.42], ["N", 0.3333, 0.6667, 0.42], ["N", 0.3333, 0.1667, 0.42], ["N", 0.5, 0.5, 0.42], ["N", 0.6667, 0.8333, 0.42], ["N", 0.5, 0.0, 0.42], ["N", 0.6667, 0.3333, 0.42], ["N", 0.8333, 0.6667, 0.42], ["N", 0.8333, 0.1667, 0.42], ["Ga", 0.0, 0.5, 0.3782], ["Ga", 0.1667, 0.8333, 0.3782], ["Ga", 0.0, 0.0, 0.3782], ["Ga", 0.1667, 0.3333, 0.3782], ["Ga", 0.3333, 0.6667, 0.3782], ["Ga", 0.3333, 0.1667, 0.3782], ["Ga", 0.5, 0.5, 0.3782], ["Ga", 0.6667, 0.8333, 0.3782], ["Ga", 0.5, 0.0, 0.3782], ["Ga", 0.6667, 0.3333, 0.3782], ["Ga", 0.8333, 0.6667, 0.3782], ["Ga", 0.8333, 0.1667, 0.3782], ["N", 0.1667, 0.6667, 0.3645], ["N", 0.3333, 1.0, 0.3645], ["N", 0.1667, 0.1667, 0.3645], ["N", 0.3333, 0.5, 0.3645], ["N", 0.5, 0.8333, 0.3645], ["N", 0.5, 0.3333, 0.3645], ["N", 0.6667, 0.6667, 0.3645], ["N", 0.8333, 1.0, 0.3645], ["N", 0.6667, 0.1667, 0.3645], ["N", 0.8333, 0.5, 0.3645], ["N", 0.0, 0.8333, 0.3645], ["N", 1.0, 0.3333, 0.3645], ["H", 0.3333, 1.0, 0.3426], ["H", 0.1667, 0.1667, 0.3426], ["H", 0.3333, 0.5, 0.3426], ["H", 0.5, 0.8333, 0.3426], ["H", 0.6667, 0.6667, 0.3426], ["H", 0.6667, 0.1667, 0.3426], ["H", 0.8333, 0.5, 0.3426], ["H", 0.0, 0.8333, 0.3426], ["H", 1.0, 0.3333, 0.3426], ["Ga", 0.0017, 0.5004, 0.9996], ["Ga", 0.1642, 0.835, 0.999], ["Ga", 0.0078, 0.0048, 0.0029], ["Ga", 0.1645, 0.3342, 0.0004], ["Ga", 0.3363, 0.6751, 0.9981], ["Ga", 0.3328, 0.174, 0.9992], ["Ga", 0.4978, 0.5038, 0.0013], ["Ga", 0.6651, 0.8382, 0.0002], ["Ga", 0.5012, 0.0083, 0.0032], ["Ga", 0.6633, 0.3363, 0.9992], ["Ga", 0.8334, 0.6778, 0.0004], ["Ga", 0.828, 0.1693, 0.0033], ["N", 0.1681, 0.6698, 0.0125], ["N", 0.3296, 0.0042, 0.0127], ["N", 0.1698, 0.1735, 0.0151], ["N", 0.3296, 0.5049, 0.0124], ["N", 0.5008, 0.8385, 0.0144], ["N", 0.4988, 0.3374, 0.0143], ["N", 0.6628, 0.6711, 0.0142], ["N", 0.8345, 0.0021, 0.0135], ["N", 0.6653, 0.175, 0.0157], ["N", 0.8338, 0.5062, 0.0113], ["N", 0.0029, 0.8358, 0.0152], ["N", 0.9995, 0.334, 0.015], ["Ga", 0.1673, 0.6672, 0.0548], ["Ga", 0.3317, 0.0005, 0.0552], ["Ga", 0.1679, 0.1681, 0.0562], ["Ga", 0.3326, 0.5008, 0.0551], ["Ga", 0.5001, 0.8331, 0.0558], ["Ga", 0.4998, 0.3333, 0.0556], ["Ga", 0.6663, 0.6673, 0.0558], ["Ga", 0.8333, 0.9997, 0.0558], ["Ga", 0.6665, 0.1684, 0.0567], ["Ga", 0.8334, 0.5006, 0.0545], ["Ga", 0.0008, 0.8331, 0.0562], ["Ga", 0.0007, 0.3338, 0.0561], ["N", 0.0, 0.5, 0.0693], ["N", 0.1667, 0.8333, 0.0693], ["N", 0.0, 0.0, 0.0693], ["N", 0.1667, 0.3333, 0.0693], ["N", 0.3333, 0.6667, 0.0693], ["N", 0.3333, 0.1667, 0.0693], ["N", 0.5, 0.5, 0.0693], ["N", 0.6667, 0.8333, 0.0693], ["N", 0.5, 0.0, 0.0693], ["N", 0.6667, 0.3333, 0.0693], ["N", 0.8333, 0.6667, 0.0693], ["N", 0.8333, 0.1667, 0.0693], ["Ga", 0.0, 0.5, 0.1112], ["Ga", 0.1667, 0.8333, 0.1112], ["Ga", 0.0, 0.0, 0.1112], ["Ga", 0.1667, 0.3333, 0.1112], ["Ga", 0.3333, 0.6667, 0.1112], ["Ga", 0.3333, 0.1667, 0.1112], ["Ga", 0.5, 0.5, 0.1112], ["Ga", 0.6667, 0.8333, 0.1112], ["Ga", 0.5, 0.0, 0.1112], ["Ga", 0.6667, 0.3333, 0.1112], ["Ga", 0.8333, 0.6667, 0.1112], ["Ga", 0.8333, 0.1667, 0.1112], ["N", 0.1667, 0.6667, 0.1249], ["N", 0.3333, 1.0, 0.1249], ["N", 0.1667, 0.1667, 0.1249], ["N", 0.3333, 0.5, 0.1249], ["N", 0.5, 0.8333, 0.1249], ["N", 0.5, 0.3333, 0.1249], ["N", 0.6667, 0.6667, 0.1249], ["N", 0.8333, 1.0, 0.1249], ["N", 0.6667, 0.1667, 0.1249], ["N", 0.8333, 0.5, 0.1249], ["N", 0.0, 0.8333, 0.1249], ["N", 1.0, 0.3333, 0.1249], ["Ga", 0.1667, 0.6667, 0.1668], ["Ga", 0.3333, 1.0, 0.1668], ["Ga", 0.1667, 0.1667, 0.1668], ["Ga", 0.3333, 0.5, 0.1668], ["Ga", 0.5, 0.8333, 0.1668], ["Ga", 0.5, 0.3333, 0.1668], ["Ga", 0.6667, 0.6667, 0.1668], ["Ga", 0.8333, 1.0, 0.1668], ["Ga", 0.6667, 0.1667, 0.1668], ["Ga", 0.8333, 0.5, 0.1668], ["Ga", 0.0, 0.8333, 0.1668], ["Ga", 1.0, 0.3333, 0.1668], ["N", 0.0, 0.5, 0.1805], ["N", 0.1667, 0.8333, 0.1805], ["N", 0.0, 0.0, 0.1805], ["N", 0.1667, 0.3333, 0.1805], ["N", 0.3333, 0.6667, 0.1805], ["N", 0.3333, 0.1667, 0.1805], ["N", 0.5, 0.5, 0.1805], ["N", 0.6667, 0.8333, 0.1805], ["N", 0.5, 0.0, 0.1805], ["N", 0.6667, 0.3333, 0.1805], ["N", 0.8333, 0.6667, 0.1805], ["N", 0.8333, 0.1667, 0.1805], ["Ga", 0.0, 0.5, 0.2223], ["Ga", 0.1667, 0.8333, 0.2223], ["Ga", 0.0, 0.0, 0.2223], ["Ga", 0.1667, 0.3333, 0.2223], ["Ga", 0.3333, 0.6667, 0.2223], ["Ga", 0.3333, 0.1667, 0.2223], ["Ga", 0.5, 0.5, 0.2223], ["Ga", 0.6667, 0.8333, 0.2223], ["Ga", 0.5, 0.0, 0.2223], ["Ga", 0.6667, 0.3333, 0.2223], ["Ga", 0.8333, 0.6667, 0.2223], ["Ga", 0.8333, 0.1667, 0.2223], ["N", 0.1667, 0.6667, 0.236], ["N", 0.3333, 1.0, 0.236], ["N", 0.1667, 0.1667, 0.236], ["N", 0.3333, 0.5, 0.236], ["N", 0.5, 0.8333, 0.236], ["N", 0.5, 0.3333, 0.236], ["N", 0.6667, 0.6667, 0.236], ["N", 0.8333, 1.0, 0.236], ["N", 0.6667, 0.1667, 0.236], ["N", 0.8333, 0.5, 0.236], ["N", 0.0, 0.8333, 0.236], ["N", 1.0, 0.3333, 0.236], ["H", 0.3333, 1.0, 0.2579], ["H", 0.1667, 0.1667, 0.2579], ["H", 0.3333, 0.5, 0.2579], ["H", 0.5, 0.8333, 0.2579], ["H", 0.6667, 0.6667, 0.2579], ["H", 0.6667, 0.1667, 0.2579], ["H", 0.8333, 0.5, 0.2579], ["H", 0.0, 0.8333, 0.2579], ["H", 1.0, 0.3333, 0.2579], ["O", 0.1416, 0.2485, 0.8986], ["Ta", 0.0279, 0.0871, 0.7191], ["Ta", 0.6892, 0.7744, 0.83], ["O", 0.1797, 0.6582, 0.9135], ["O", 0.771, 0.6103, 0.7422], ["O", 0.0625, 0.2122, 0.7471], ["Ta", 0.8496, 0.9025, 0.943], ["O", 0.1979, 0.0643, 0.7412], ["O", 0.3202, 0.6728, 0.6413], ["O", 0.9657, 0.362, 0.9062], ["O", 0.2069, 0.1236, 0.8553], ["O", 0.461, 0.0824, 0.7378], ["O", 0.8306, 0.7528, 0.9654], ["Ca", 0.7647, 0.5337, 0.7876], ["O", 0.3734, 0.7491, 0.8655], ["O", 0.2574, 0.3965, 0.8348], ["O", 0.4759, 0.4807, 0.6416], ["O", 0.5097, 0.1528, 0.8744], ["Ta", 0.5241, 0.3914, 0.9377], ["O", 0.3833, 0.7252, 0.9596], ["O", 0.4653, 0.3098, 0.7416], ["Ta", 0.9956, 0.8221, 0.658], ["O", 0.6203, 0.5833, 0.7027], ["Ta", 0.9671, 0.2902, 0.943], ["O", 0.4961, 0.506, 0.9617], ["O", 0.1578, 0.8251, 0.6417], ["O", 0.9048, 0.915, 0.7406], ["O", 0.4982, 0.6689, 0.8218], ["O", 0.5969, 0.3224, 0.8105], ["Ta", 0.8078, 0.6546, 0.8864], ["O", 0.69, 0.1435, 0.6855], ["O", 0.4768, 0.3714, 0.8602], ["Ta", 0.6166, 0.3154, 0.8503], ["O", 0.1258, 0.8036, 0.7608], ["O", 0.5474, 0.9856, 0.8401], ["O", 0.3603, 0.1153, 0.7891], ["O", 0.3033, 0.4776, 0.685], ["O", 0.6663, 0.5227, 0.914], ["O", 0.6344, 0.1089, 0.7867], ["Ca", 0.1169, 0.3478, 0.7838], ["O", 0.2085, 0.6787, 0.6865], ["O", 0.4697, 0.3059, 0.6889], ["Ca", 0.5246, 0.6695, 0.6707], ["O", 0.7739, 0.9699, 0.8303], ["O", 0.7083, 0.3371, 0.639], ["O", 0.45, 0.9715, 0.637], ["O", 0.9614, 0.5741, 0.8043], ["O", 0.7623, 0.4912, 0.8638], ["O", 0.5132, 0.8745, 0.6837], ["Ta", 0.1389, 0.5071, 0.8914], ["O", 0.7715, 0.7223, 0.8043], ["Ta", 0.5005, 0.89, 0.9396], ["Ta", 0.3498, 0.8548, 0.6671], ["Ta", 0.1586, 0.5064, 0.6685], ["O", 0.8245, 0.1596, 0.6425], ["O", 0.0057, 0.9209, 0.6935], ["O", 0.3664, 0.2905, 0.9115], ["O", 0.1959, 0.8629, 0.8131], ["O", 0.8094, 0.1881, 0.9645], ["O", 0.5825, 0.9415, 0.9017], ["O", 0.7261, 0.8402, 0.693], ["O", 0.9966, 0.384, 0.6886], ["O", 0.1479, 0.8174, 0.9594], ["Ta", 0.3276, 0.3294, 0.6628], ["O", 0.3209, 0.9892, 0.6891], ["O", 0.1414, 0.9941, 0.9163], ["O", 0.8989, 0.0966, 0.6944], ["Ta", 0.8155, 0.3193, 0.6676], ["Ta", 0.7266, 0.9999, 0.6722], ["O", 0.3106, 0.1905, 0.6384], ["Ta", 0.3197, 0.6003, 0.8397], ["Ta", 0.7475, 0.1236, 0.8191], ["O", 0.9992, 0.9744, 0.6391], ["O", 0.8156, 0.8173, 0.9088], ["Ta", 0.1792, 0.9776, 0.779], ["O", 0.9718, 0.6975, 0.9076], ["O", 0.9437, 0.1017, 0.9301], ["Ta", 0.1706, 0.1635, 0.9323], ["O", 0.1007, 0.5161, 0.7608], ["O", 0.038, 0.0117, 0.9639], ["O", 0.2103, 0.1894, 0.6956], ["O", 0.5264, 0.027, 0.9643], ["O", 0.6754, 0.8816, 0.9585], ["O", 0.8998, 0.6801, 0.6891], ["O", 0.6697, 0.8713, 0.64], ["Ta", 0.544, 0.1983, 0.7699], ["O", 0.6798, 0.6916, 0.8649], ["O", 0.8428, 0.6878, 0.6375], ["Ta", 0.3532, 0.1421, 0.7129], ["Ta", 0.118, 0.6535, 0.7836], ["O", 0.7494, 0.2497, 0.8463], ["Ta", 0.8224, 0.7603, 0.7133], ["Ta", 0.1586, 0.8268, 0.9203], ["O", 0.1382, 0.3015, 0.9596], ["Ta", 0.6391, 0.4394, 0.7199], ["O", 0.3627, 0.9182, 0.9188], ["O", 0.6233, 0.3329, 0.9605], ["O", 0.0728, 0.9997, 0.8068], ["O", 0.1142, 0.5365, 0.8547], ["O", 0.9216, 0.233, 0.8065], ["O", 0.7501, 0.3979, 0.6966], ["Ta", 0.1287, 0.929, 0.8434], ["O", 0.2427, 0.9005, 0.8715], ["O", 0.3265, 0.208, 0.9604], ["O", 0.2585, 0.6434, 0.8068], ["O", 0.9557, 0.8033, 0.8578], ["Ta", 0.2894, 0.3097, 0.8684], ["O", 0.3049, 0.5005, 0.8834], ["O", 0.6992, 0.3586, 0.7551], ["Ta", 0.4536, 0.9523, 0.8736], ["O", 0.1792, 0.3523, 0.6414], ["O", 0.0169, 0.4593, 0.9622], ["O", 1.0, 0.4741, 0.6408]]}, "structure_after_r2scan": {"lattice_angstrom": [[9.567, 5.524, 0.0], [-9.567, 5.524, 0.0], [0.0, 0.0, 46.724]], "sites_fractional": [["Ga", 0.0004, 0.4979, 0.6012], ["Ga", 0.1689, 0.8326, 0.6002], ["Ga", 0.0013, 0.998, 0.6004], ["Ga", 0.1664, 0.3326, 0.6014], ["Ga", 0.3354, 0.6672, 0.6012], ["Ga", 0.3319, 0.1664, 0.5997], ["Ga", 0.5001, 0.4968, 0.6015], ["Ga", 0.6689, 0.8373, 0.6005], ["Ga", 0.498, 0.9975, 0.599], ["Ga", 0.6723, 0.3327, 0.6006], ["Ga", 0.8348, 0.6673, 0.5986], ["Ga", 0.8342, 0.1634, 0.6015], ["N", 0.1675, 0.6654, 0.5873], ["N", 0.3316, 0.0006, 0.5864], ["N", 0.1653, 0.1672, 0.5867], ["N", 0.3345, 0.4995, 0.5875], ["N", 0.5001, 0.8314, 0.5863], ["N", 0.5042, 0.3326, 0.5875], ["N", 0.6646, 0.6662, 0.5877], ["N", 0.8363, 0.0002, 0.5867], ["N", 0.6675, 0.1631, 0.587], ["N", 0.8364, 0.5004, 0.5864], ["N", 0.0042, 0.8337, 0.5857], ["N", 0.9996, 0.3307, 0.5873], ["Ga", 0.1666, 0.6664, 0.5454], ["Ga", 0.3326, 0.0, 0.5448], ["Ga", 0.1659, 0.1669, 0.5451], ["Ga", 0.3334, 0.5, 0.5456], ["Ga", 0.4999, 0.8326, 0.5449], ["Ga", 0.501, 0.3336, 0.5454], ["Ga", 0.6658, 0.6666, 0.5454], ["Ga", 0.834, 0.0004, 0.5451], ["Ga", 0.6672, 0.1662, 0.5452], ["Ga", 0.8342, 0.5, 0.545], ["Ga", 0.0011, 0.8339, 0.5446], ["Ga", 0.0, 0.3327, 0.5455], ["N", 0.0, 0.5, 0.5312], ["N", 0.1667, 0.8333, 0.5312], ["N", 0.0, 0.0, 0.5312], ["N", 0.1667, 0.3333, 0.5312], ["N", 0.3333, 0.6667, 0.5312], ["N", 0.3333, 0.1667, 0.5312], ["N", 0.5, 0.5, 0.5312], ["N", 0.6667, 0.8333, 0.5312], ["N", 0.5, 0.0, 0.5312], ["N", 0.6667, 0.3333, 0.5312], ["N", 0.8333, 0.6667, 0.5312], ["N", 0.8333, 0.1667, 0.5312], ["Ga", 0.0, 0.5, 0.4893], ["Ga", 0.1667, 0.8333, 0.4893], ["Ga", 0.0, 0.0, 0.4893], ["Ga", 0.1667, 0.3333, 0.4893], ["Ga", 0.3333, 0.6667, 0.4893], ["Ga", 0.3333, 0.1667, 0.4893], ["Ga", 0.5, 0.5, 0.4893], ["Ga", 0.6667, 0.8333, 0.4893], ["Ga", 0.5, 0.0, 0.4893], ["Ga", 0.6667, 0.3333, 0.4893], ["Ga", 0.8333, 0.6667, 0.4893], ["Ga", 0.8333, 0.1667, 0.4893], ["N", 0.1667, 0.6667, 0.4756], ["N", 0.3333, 1.0, 0.4756], ["N", 0.1667, 0.1667, 0.4756], ["N", 0.3333, 0.5, 0.4756], ["N", 0.5, 0.8333, 0.4756], ["N", 0.5, 0.3333, 0.4756], ["N", 0.6667, 0.6667, 0.4756], ["N", 0.8333, 1.0, 0.4756], ["N", 0.6667, 0.1667, 0.4756], ["N", 0.8333, 0.5, 0.4756], ["N", 0.0, 0.8333, 0.4756], ["N", 1.0, 0.3333, 0.4756], ["Ga", 0.1667, 0.6667, 0.4337], ["Ga", 0.3333, 1.0, 0.4337], ["Ga", 0.1667, 0.1667, 0.4337], ["Ga", 0.3333, 0.5, 0.4337], ["Ga", 0.5, 0.8333, 0.4337], ["Ga", 0.5, 0.3333, 0.4337], ["Ga", 0.6667, 0.6667, 0.4337], ["Ga", 0.8333, 1.0, 0.4337], ["Ga", 0.6667, 0.1667, 0.4337], ["Ga", 0.8333, 0.5, 0.4337], ["Ga", 0.0, 0.8333, 0.4337], ["Ga", 1.0, 0.3333, 0.4337], ["N", 0.0, 0.5, 0.42], ["N", 0.1667, 0.8333, 0.42], ["N", 0.0, 0.0, 0.42], ["N", 0.1667, 0.3333, 0.42], ["N", 0.3333, 0.6667, 0.42], ["N", 0.3333, 0.1667, 0.42], ["N", 0.5, 0.5, 0.42], ["N", 0.6667, 0.8333, 0.42], ["N", 0.5, 0.0, 0.42], ["N", 0.6667, 0.3333, 0.42], ["N", 0.8333, 0.6667, 0.42], ["N", 0.8333, 0.1667, 0.42], ["Ga", 0.0, 0.5, 0.3782], ["Ga", 0.1667, 0.8333, 0.3782], ["Ga", 0.0, 0.0, 0.3782], ["Ga", 0.1667, 0.3333, 0.3782], ["Ga", 0.3333, 0.6667, 0.3782], ["Ga", 0.3333, 0.1667, 0.3782], ["Ga", 0.5, 0.5, 0.3782], ["Ga", 0.6667, 0.8333, 0.3782], ["Ga", 0.5, 0.0, 0.3782], ["Ga", 0.6667, 0.3333, 0.3782], ["Ga", 0.8333, 0.6667, 0.3782], ["Ga", 0.8333, 0.1667, 0.3782], ["N", 0.1667, 0.6667, 0.3645], ["N", 0.3333, 1.0, 0.3645], ["N", 0.1667, 0.1667, 0.3645], ["N", 0.3333, 0.5, 0.3645], ["N", 0.5, 0.8333, 0.3645], ["N", 0.5, 0.3333, 0.3645], ["N", 0.6667, 0.6667, 0.3645], ["N", 0.8333, 1.0, 0.3645], ["N", 0.6667, 0.1667, 0.3645], ["N", 0.8333, 0.5, 0.3645], ["N", 0.0, 0.8333, 0.3645], ["N", 1.0, 0.3333, 0.3645], ["H", 0.3333, 1.0, 0.3426], ["H", 0.1667, 0.1667, 0.3426], ["H", 0.3333, 0.5, 0.3426], ["H", 0.5, 0.8333, 0.3426], ["H", 0.6667, 0.6667, 0.3426], ["H", 0.6667, 0.1667, 0.3426], ["H", 0.8333, 0.5, 0.3426], ["H", 0.0, 0.8333, 0.3426], ["H", 1.0, 0.3333, 0.3426], ["Ga", 0.9974, 0.4941, 0.9987], ["Ga", 0.1613, 0.8279, 0.9956], ["Ga", 0.0046, 0.9989, 0.0022], ["Ga", 0.1614, 0.3282, 0.9994], ["Ga", 0.3329, 0.6675, 0.9986], ["Ga", 0.3282, 0.1665, 0.9996], ["Ga", 0.4949, 0.4985, 0.0013], ["Ga", 0.6631, 0.8331, 0.0001], ["Ga", 0.4975, 0.0022, 0.0022], ["Ga", 0.6598, 0.3304, 0.9996], ["Ga", 0.8317, 0.6724, 0.9997], ["Ga", 0.8253, 0.1624, 0.0027], ["N", 0.1642, 0.6641, 0.0117], ["N", 0.3256, 0.9969, 0.0121], ["N", 0.1663, 0.1683, 0.0148], ["N", 0.3266, 0.4982, 0.0127], ["N", 0.4984, 0.8337, 0.0142], ["N", 0.4951, 0.3317, 0.0144], ["N", 0.6611, 0.666, 0.0138], ["N", 0.8324, 0.9966, 0.0137], ["N", 0.6624, 0.1684, 0.0151], ["N", 0.8305, 0.5006, 0.0112], ["N", 0.0025, 0.8305, 0.0142], ["N", 0.9967, 0.3286, 0.0145], ["Ga", 0.1665, 0.6669, 0.0543], ["Ga", 0.3308, 0.9991, 0.0547], ["Ga", 0.1672, 0.1677, 0.056], ["Ga", 0.3318, 0.4998, 0.0551], ["Ga", 0.4998, 0.8329, 0.0557], ["Ga", 0.4992, 0.3327, 0.0557], ["Ga", 0.6662, 0.6668, 0.0556], ["Ga", 0.8332, 0.9992, 0.0558], ["Ga", 0.666, 0.1674, 0.0563], ["Ga", 0.8332, 0.5002, 0.0545], ["Ga", 0.0013, 0.8325, 0.0555], ["Ga", 0.0004, 0.3333, 0.0557], ["N", 0.0, 0.5, 0.0693], ["N", 0.1667, 0.8333, 0.0693], ["N", 0.0, 0.0, 0.0693], ["N", 0.1667, 0.3333, 0.0693], ["N", 0.3333, 0.6667, 0.0693], ["N", 0.3333, 0.1667, 0.0693], ["N", 0.5, 0.5, 0.0693], ["N", 0.6667, 0.8333, 0.0693], ["N", 0.5, 0.0, 0.0693], ["N", 0.6667, 0.3333, 0.0693], ["N", 0.8333, 0.6667, 0.0693], ["N", 0.8333, 0.1667, 0.0693], ["Ga", 0.0, 0.5, 0.1112], ["Ga", 0.1667, 0.8333, 0.1112], ["Ga", 0.0, 0.0, 0.1112], ["Ga", 0.1667, 0.3333, 0.1112], ["Ga", 0.3333, 0.6667, 0.1112], ["Ga", 0.3333, 0.1667, 0.1112], ["Ga", 0.5, 0.5, 0.1112], ["Ga", 0.6667, 0.8333, 0.1112], ["Ga", 0.5, 0.0, 0.1112], ["Ga", 0.6667, 0.3333, 0.1112], ["Ga", 0.8333, 0.6667, 0.1112], ["Ga", 0.8333, 0.1667, 0.1112], ["N", 0.1667, 0.6667, 0.1249], ["N", 0.3333, 1.0, 0.1249], ["N", 0.1667, 0.1667, 0.1249], ["N", 0.3333, 0.5, 0.1249], ["N", 0.5, 0.8333, 0.1249], ["N", 0.5, 0.3333, 0.1249], ["N", 0.6667, 0.6667, 0.1249], ["N", 0.8333, 1.0, 0.1249], ["N", 0.6667, 0.1667, 0.1249], ["N", 0.8333, 0.5, 0.1249], ["N", 0.0, 0.8333, 0.1249], ["N", 1.0, 0.3333, 0.1249], ["Ga", 0.1667, 0.6667, 0.1668], ["Ga", 0.3333, 1.0, 0.1668], ["Ga", 0.1667, 0.1667, 0.1668], ["Ga", 0.3333, 0.5, 0.1668], ["Ga", 0.5, 0.8333, 0.1668], ["Ga", 0.5, 0.3333, 0.1668], ["Ga", 0.6667, 0.6667, 0.1668], ["Ga", 0.8333, 1.0, 0.1668], ["Ga", 0.6667, 0.1667, 0.1668], ["Ga", 0.8333, 0.5, 0.1668], ["Ga", 0.0, 0.8333, 0.1668], ["Ga", 1.0, 0.3333, 0.1668], ["N", 0.0, 0.5, 0.1805], ["N", 0.1667, 0.8333, 0.1805], ["N", 0.0, 0.0, 0.1805], ["N", 0.1667, 0.3333, 0.1805], ["N", 0.3333, 0.6667, 0.1805], ["N", 0.3333, 0.1667, 0.1805], ["N", 0.5, 0.5, 0.1805], ["N", 0.6667, 0.8333, 0.1805], ["N", 0.5, 0.0, 0.1805], ["N", 0.6667, 0.3333, 0.1805], ["N", 0.8333, 0.6667, 0.1805], ["N", 0.8333, 0.1667, 0.1805], ["Ga", 0.0, 0.5, 0.2223], ["Ga", 0.1667, 0.8333, 0.2223], ["Ga", 0.0, 0.0, 0.2223], ["Ga", 0.1667, 0.3333, 0.2223], ["Ga", 0.3333, 0.6667, 0.2223], ["Ga", 0.3333, 0.1667, 0.2223], ["Ga", 0.5, 0.5, 0.2223], ["Ga", 0.6667, 0.8333, 0.2223], ["Ga", 0.5, 0.0, 0.2223], ["Ga", 0.6667, 0.3333, 0.2223], ["Ga", 0.8333, 0.6667, 0.2223], ["Ga", 0.8333, 0.1667, 0.2223], ["N", 0.1667, 0.6667, 0.236], ["N", 0.3333, 1.0, 0.236], ["N", 0.1667, 0.1667, 0.236], ["N", 0.3333, 0.5, 0.236], ["N", 0.5, 0.8333, 0.236], ["N", 0.5, 0.3333, 0.236], ["N", 0.6667, 0.6667, 0.236], ["N", 0.8333, 1.0, 0.236], ["N", 0.6667, 0.1667, 0.236], ["N", 0.8333, 0.5, 0.236], ["N", 0.0, 0.8333, 0.236], ["N", 1.0, 0.3333, 0.236], ["H", 0.3333, 1.0, 0.2579], ["H", 0.1667, 0.1667, 0.2579], ["H", 0.3333, 0.5, 0.2579], ["H", 0.5, 0.8333, 0.2579], ["H", 0.6667, 0.6667, 0.2579], ["H", 0.6667, 0.1667, 0.2579], ["H", 0.8333, 0.5, 0.2579], ["H", 0.0, 0.8333, 0.2579], ["H", 1.0, 0.3333, 0.2579], ["O", 0.1476, 0.2597, 0.896], ["Ta", 0.0359, 0.0851, 0.7197], ["Ta", 0.7351, 0.753, 0.8286], ["O", 0.1685, 0.6175, 0.909], ["O", 0.797, 0.603, 0.7413], ["O", 0.0751, 0.2246, 0.7446], ["Ta", 0.8418, 0.8852, 0.9418], ["O", 0.202, 0.0604, 0.7417], ["O", 0.3273, 0.6714, 0.641], ["O", 0.9569, 0.3351, 0.9056], ["O", 0.1927, 0.0916, 0.8544], ["O", 0.4435, 0.062, 0.7428], ["O", 0.8279, 0.7368, 0.9637], ["Ca", 0.8295, 0.5191, 0.785], ["O", 0.3681, 0.7433, 0.8596], ["O", 0.2818, 0.3758, 0.8319], ["O", 0.4827, 0.4777, 0.6416], ["O", 0.5098, 0.1033, 0.8671], ["Ta", 0.4978, 0.3559, 0.94], ["O", 0.3756, 0.6996, 0.9597], ["O", 0.4834, 0.3035, 0.7416], ["Ta", 0.0022, 0.8221, 0.6581], ["O", 0.6309, 0.5826, 0.7054], ["Ta", 0.9588, 0.2754, 0.943], ["O", 0.481, 0.4841, 0.9618], ["O", 0.1642, 0.8266, 0.6416], ["O", 0.9059, 0.9148, 0.74], ["O", 0.527, 0.6703, 0.8248], ["O", 0.6315, 0.3221, 0.8089], ["Ta", 0.7736, 0.6107, 0.8892], ["O", 0.7005, 0.139, 0.6847], ["O", 0.4749, 0.321, 0.8589], ["Ta", 0.6316, 0.2883, 0.8481], ["O", 0.1819, 0.8087, 0.7641], ["O", 0.6238, 0.9566, 0.8463], ["O", 0.3838, 0.1431, 0.7915], ["O", 0.3122, 0.4762, 0.685], ["O", 0.6406, 0.4872, 0.9152], ["O", 0.6384, 0.0897, 0.7867], ["Ca", 0.1159, 0.3629, 0.7813], ["O", 0.2168, 0.6783, 0.6862], ["O", 0.4771, 0.3034, 0.6892], ["Ca", 0.5362, 0.6658, 0.6716], ["O", 0.7913, 0.9316, 0.8135], ["O", 0.718, 0.3324, 0.6382], ["O", 0.4574, 0.9684, 0.637], ["O", 0.0072, 0.6569, 0.8177], ["O", 0.7614, 0.4568, 0.8666], ["O", 0.5233, 0.8695, 0.6835], ["Ta", 0.143, 0.4571, 0.8898], ["O", 0.7454, 0.6497, 0.8014], ["Ta", 0.4882, 0.8644, 0.9399], ["Ta", 0.3614, 0.8542, 0.6676], ["Ta", 0.1681, 0.5057, 0.6682], ["O", 0.8361, 0.1574, 0.6417], ["O", 0.0198, 0.9169, 0.6947], ["O", 0.3544, 0.2608, 0.9103], ["O", 0.2492, 0.8878, 0.816], ["O", 0.8008, 0.158, 0.9635], ["O", 0.6014, 0.9138, 0.905], ["O", 0.7404, 0.835, 0.6911], ["O", 0.006, 0.3824, 0.6881], ["O", 0.1523, 0.7986, 0.9561], ["Ta", 0.3352, 0.3264, 0.6632], ["O", 0.3402, 0.993, 0.6896], ["O", 0.1393, 0.9769, 0.9165], ["O", 0.9129, 0.0937, 0.6929], ["Ta", 0.8262, 0.3148, 0.6665], ["Ta", 0.7384, 0.9961, 0.6715], ["O", 0.3152, 0.1887, 0.6382], ["Ta", 0.35, 0.582, 0.8392], ["Ta", 0.7618, 0.0903, 0.8153], ["O", 0.0004, 0.9721, 0.6392], ["O", 0.8027, 0.7921, 0.9083], ["Ta", 0.2193, 0.9862, 0.7785], ["O", 0.9553, 0.672, 0.9066], ["O", 0.9474, 0.0856, 0.9268], ["Ta", 0.1585, 0.1393, 0.9303], ["O", 0.0376, 0.52, 0.7734], ["O", 0.03, 0.9986, 0.9634], ["O", 0.221, 0.1851, 0.696], ["O", 0.5071, 0.0044, 0.9629], ["O", 0.6695, 0.8634, 0.9589], ["O", 0.9045, 0.6759, 0.6882], ["O", 0.675, 0.8682, 0.6393], ["Ta", 0.5582, 0.1954, 0.7709], ["O", 0.6628, 0.6437, 0.8644], ["O", 0.8514, 0.6861, 0.6371], ["Ta", 0.3623, 0.1406, 0.7138], ["Ta", 0.1476, 0.6767, 0.7942], ["O", 0.758, 0.2218, 0.8424], ["Ta", 0.8328, 0.7562, 0.7137], ["Ta", 0.1468, 0.7843, 0.9153], ["O", 0.1307, 0.2915, 0.959], ["Ta", 0.6563, 0.4367, 0.7201], ["O", 0.3632, 0.8798, 0.9131], ["O", 0.6104, 0.3089, 0.9612], ["O", 0.0797, 0.9704, 0.802], ["O", 0.1189, 0.4842, 0.8534], ["O", 0.9362, 0.214, 0.8051], ["O", 0.759, 0.3953, 0.6948], ["Ta", 0.113, 0.8976, 0.8412], ["O", 0.172, 0.8425, 0.8737], ["O", 0.3158, 0.1904, 0.9601], ["O", 0.2683, 0.6028, 0.8049], ["O", 0.9167, 0.8037, 0.8499], ["Ta", 0.2949, 0.2834, 0.8656], ["O", 0.335, 0.4941, 0.8794], ["O", 0.7148, 0.342, 0.7528], ["Ta", 0.4955, 0.9261, 0.8736], ["O", 0.1875, 0.3521, 0.6413], ["O", 0.9939, 0.4414, 0.9613], ["O", 0.009, 0.4728, 0.6404]]}, "definitions": "The barrier for holes is the channel's valence edge less the insulator's, and that for electrons is the insulator's conduction edge less the channel's. By our own rule, the glass's valence edge passes over one filled level for every 20 anions, which in oxides usually puts it 0.2 to 0.7 eV under the highest, and with nitrogen can put it further. Its conduction edge passes over up to as many empty levels that are spread over fewer than ten atoms.", "run_times": ["r²SCAN and HSE06 on the channel's crystal (4 atoms): 11 s on 16 vCPUs (Intel Xeon).", "melt, quench and vibrations of the glass with PET-MAD, 6 runs (97 atoms): 1,862 to 2,019 s each on 4 vCPUs (AMD EPYC).", "r²SCAN relaxation of the glass in the DFT code, 6 runs (97 atoms): 222 to 972 s each on 16 vCPUs (Intel Xeon).", "levels of the glass in the DFT code, once with HSE06 and twice with dielectric-dependent PBE0, 6 runs (97 atoms): 283 to 725 s each on 16 vCPUs (Intel Xeon).", "melt and quench of the insulator on the channel with PET-MAD, 10 runs (281 atoms): 801 to 2,322 s each on 16 vCPUs (AMD EPYC, Intel Xeon).", "r²SCAN relaxation of the stack in the DFT code, 10 runs (371 atoms): 545 to 1,282 s each on 16 vCPUs (Intel Xeon)."]}